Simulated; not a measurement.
{"formula": "Ce5AsS4", "space_group": "I4/mmm", "property": "relaxed structure and formation energy", "method": {"name": "r²SCAN", "program": "dft", "known_error": "On compounds other than oxides and halides in our tests, it missed measured formation enthalpies by 0.06 eV per atom and volumes by 1.6% on average. Its competing phases and elements may have used any of our builds. Put on one zero, their energies agreed within 0.13 meV per atom in nine of ten, but about one magnetic run in fifty ended in another state."}, "notes": ["A learned potential took the relaxation's first steps, and DFT finished it. No distortion of lower symmetry was looked for, except any that an order of spins or orbitals brings, so the crystal may be unstable against one.", "The hull is built from a list of measured and predicted phases of these elements, in the same method. Most of those were relaxed by a learned potential and then loosely by DFT, which in a few left the potential's cell as it was.", "The states at the Fermi level are averaged over about 0.1 eV.", "A label such as Ce1 counts that element's sites, in the structure's order.", "The formation energy is relative to fcc Ce, black As (not its usual form) and orthorhombic S₈.", "Our list of phases has no other structure of this formula, so none was compared.", "r²SCAN leaves the 4f electron of trivalent Ce at the Fermi level, which can make an insulator a metal. A partly filled 4f shell has several states in r²SCAN, and a calculation can end in one that is up to 0.1 eV per atom above the lowest.", "r²SCAN can give a metal moments that are too large, or that the real one lacks, and can choose the wrong order.", "The moment on Ce is the spin alone, without the orbital moment, which opposes the spin and is usually larger."], "caution": "Some of these results are doubtful; see the notes after them.", "values": {"formation_energy_eV_per_atom": -2.229, "energy_above_hull_meV_per_atom": 10, "cohesive_energy_eV_per_atom": 5.68, "band_gap_eV": 0.0, "states_at_fermi_level_per_eV_per_atom": 0.68, "unenhanced_sommerfeld_coefficient_mJ_per_K2_per_mol_of_atoms": 1.61, "density_g_per_cm3": 5.94, "volume_Å3_per_atom": 25.27, "magnetic_order": "ferrimagnetic", "kind_of_order_is_decided_in_this_method": false, "net_moment_μB_per_formula_unit": 3.61, "dimensions_of_bonding": 3, "is_polar": false, "nearest_neighbours_Å": {"Ce–S": 2.88, "Ce–As": 2.94}, "neighbours": {"Ce1": "4 As at 2.94 Å and 2 S at 2.97 Å [CeAs₄S₂ octahedron]", "Ce2": "6 S (1 at 2.88, 1 at 2.93 and 4 at 2.94 Å) [CeS₆ octahedron]", "Ce3": "5 S (1 at 2.89 and 4 at 2.94 Å) and 1 As at 2.98 Å [CeS₅As octahedron]", "As": "6 Ce (4 at 2.94 and 2 at 2.98 Å)", "S1": "6 Ce (1 at 2.93, 4 at 2.94 and 1 at 2.97 Å)", "S2": "6 Ce (1 at 2.88, 1 at 2.89 and 4 at 2.94 Å)"}, "lowest_mixture_of_other_formulas": [{"formula": "Ce6AsS5", "space_group": "C2/m", "share_of_atoms": 0.9, "formation_energy_eV_per_atom": -2.259, "structure_is_from": "Alexandria"}, {"formula": "Ce2AsS", "space_group": "R-3m", "share_of_atoms": 0.1, "formation_energy_eV_per_atom": -2.07, "structure_is_by_analogy": true}], "energy_above_that_mixture_meV_per_atom": 10}, "structure": {"cell": {"a": 4.155, "c": 29.281}, "sites": [["Ce", "2a", 0, 0, 0], ["Ce", "4e", 0, 0, 0.2012], ["Ce", "4e", 0, 0, 0.3982], ["As", "2b", 0, 0, 0.5], ["S", "4e", 0, 0, 0.1013], ["S", "4e", 0, 0, 0.2995]], "relaxed_in": "r²SCAN", "before_relaxation": {"source": "a calculated one from the Alexandria database", "space_group": "I4/mmm", "cell": {"a": 4.06, "c": 28.697}, "sites": [["Ce", "2a", 0, 0, 0], ["Ce", "4e", 0, 0, 0.2003], ["Ce", "4e", 0, 0, 0.3979], ["As", "2b", 0, 0, 0.5], ["S", "4e", 0, 0, 0.1006], ["S", "4e", 0, 0, 0.2991]]}}, "notes_on_the_results": {"notes": ["Through its 4 As and 2 S, Ce1 shares edges with 12 Ce, and corners with 6 Ce (Ce–As/S–Ce 180°). Through its 6 S, Ce2 shares edges with 12 Ce, and corners with 6 Ce (Ce–S–Ce 179 to 180°). Through its 1 As and 5 S, Ce3 shares edges with 12 Ce, and corners with 6 Ce (Ce–S/As–Ce 179 to 180°).", "The relaxed crystal is itself among the listed phases, one from Alexandria.", "The magnetic order is undecided, since the lowest states are too close to rank with confidence."]}, "run_times": {"relaxation_and_ground_state": ["The learned potential PET-MAD, first guess at the structure, which DFT may not use (10 atoms): 7 s on 4 vCPUs (AMD EPYC).", "r²SCAN single point, 11 runs (10 atoms, spin-polarised): from 2.3 min (49 k-points) to 19 min (200 k-points, light settings) on 4 vCPUs (Intel Xeon), summing to 1.9 h.", "r²SCAN single point, 13 runs (spin-polarised): from 1.7 min (10 atoms, 400 k-points) to 11 min (20 atoms, 100 k-points, light settings) on 16 vCPUs (Intel Xeon), summing to 69 min.", "r²SCAN relaxation, 6 runs (spin-polarised): from 87 s (10 atoms, 243 k-points, 4 steps) to 35 min (20 atoms, 80 k-points, 4 steps) on 16 vCPUs (Intel Xeon), summing to 67 min.", "r²SCAN single point (10 atoms, 200 k-points, light settings): 16 s on 4 vCPUs (Intel Xeon).", "r²SCAN single point, with its SCF unconverged (20 atoms, 100 k-points, spin-polarised, light settings): 16 min on 16 vCPUs (Intel Xeon).", "r²SCAN relaxation, with its SCF unconverged (20 atoms, 80 k-points, spin-polarised): 5.6 min on 16 vCPUs (Intel Xeon).", "r²SCAN single point with band energies, 2 runs (10 atoms, 400 k-points, bands at 106 k-points, spin-polarised): 2.1 to 2.9 min each on 16 vCPUs (Intel Xeon).", "Together these used 51 vCPU-hours."]}}